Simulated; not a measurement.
{"material": "amorphous Ba₀.₇B₀.₃O₁.₁₅ on 4H-SiC", "family": "amorphous insulators on GaN and silicon carbide", "design": {"channel": "4H-SiC", "host": "Ba", "guest": "B", "share": 0.3, "nitrogen": 0}, "what": "one cell of amorphous Ba₀.₇B₀.₃O₁.₁₅", "formula": "Ba33B14O54", "method": "Quenched from the melt with the learned potential PET-MAD, which also gave the vibrations, and relaxed with its cell in r²SCAN (our DFT code). The gap with vibrations is from one snapshot, so its difference from the gap at rest is noisy. A gap is at Γ. It passes over one filled level for every 20 anions, and up to as many empty ones that are spread over fewer than ten atoms. The optical permittivity is from r²SCAN in VASP.", "check_against_measurements": {"summary": "Barriers for holes were compared with 18 photoemission values from three groups, mostly of simple oxides on GaN. A change of insulator within one group's values was 0.63 eV off, against 1.03 eV for predicting no change, but among the metal oxides alone it was hardly better than predicting no change. Barriers for electrons failed the same check (1.6 eV off, no better than no change), and oxynitrides, the interface's own dipole and the other properties are unchecked.", "properties": {"barrier for holes": {"bar": "missed, with an error in a change of 0.63 eV, where 0.5 was allowed and predicting no change gives 1.03", "least_change_taken_as_resolved": "0.65 eV"}}, "failed": {"barrier for electrons": "an error in a change of 1.63 eV, against a bar of 0.50 and 1.60 for predicting no change"}}, "known_limit": "Against 12 measured cases on GaN and SiC, ten of this method's conduction edges were within about 0.8 eV, as often high as low. MgO's was about 3 eV too low, and that of an oxide of Al and Ti 1.5 eV too high. So a change in the barrier for electrons between insulators was no better than predicting none.", "caveats": ["By our own rule, a cell is partly crystallised if its cations' strongest Bragg peak is over half a perfect crystal's. Glassy ones have 0.15 to 0.4 of it, and some lie between.", "The hybrid's gaps of these glasses can miss those of real films by about 2 eV either way. Silica's is 9.9 eV against a measured 8.9 (Afanas'ev and Stesmans, 2000), and MgO's barriers on GaN are 2.3 eV for holes and 0.1 for electrons, against a measured 1.2 and 2.8 (Supardan and colleagues, 2019)."], "quench_ps": 14.1, "partly_crystallised": false, "density_g_cm3": 4.706, "optical_permittivity_zz": 3.138, "gap_ev": {"r2scan": 3.304, "hse06": 4.186, "dielectric_dependent_pbe0": 5.483, "dielectric_dependent_pbe0_with_vibrations": 5.259}, "cations": {"B": {"anions_around": 2.929, "median_bond_angstrom": 1.383}, "Ba": {"anions_around": 5.97, "median_bond_angstrom": 2.727}}, "largest_force_left_ev_angstrom": 0.153, "structure_from_learned_potential": {"lattice_angstrom": [[12.65, 0.0, 0.0], [0.0, 12.65, 0.0], [0.0, 0.0, 12.65]], "sites_fractional": [["B", 0.4745, 0.8505, 0.1005], ["Ba", 0.0393, 0.2914, 0.912], ["Ba", 0.9655, 0.896, 0.0641], ["O", 0.8915, 0.1338, 0.4701], ["Ba", 0.6937, 0.7151, 0.1684], ["O", 0.316, 0.997, 0.6445], ["O", 0.2745, 0.9226, 0.9319], ["Ba", 0.5222, 0.0906, 0.5787], ["O", 0.5732, 0.6888, 0.3868], ["Ba", 0.4799, 0.903, 0.3495], ["O", 0.9546, 0.9653, 0.8424], ["B", 0.0832, 0.7945, 0.2536], ["Ba", 0.3317, 0.2421, 0.3356], ["O", 0.9804, 0.7688, 0.2273], ["O", 0.0506, 0.1158, 0.7883], ["Ba", 0.7916, 0.4764, 0.7619], ["O", 0.3045, 0.8738, 0.4964], ["Ba", 0.4325, 0.8938, 0.8212], ["B", 0.3343, 0.5002, 0.5261], ["B", 0.6754, 0.7091, 0.4141], ["Ba", 0.4849, 0.6868, 0.5867], ["Ba", 0.5972, 0.1318, 0.212], ["O", 0.7282, 0.9477, 0.7733], ["O", 0.2894, 0.5147, 0.6212], ["O", 0.8167, 0.5661, 0.19], ["O", 0.2088, 0.357, 0.8382], ["O", 0.0711, 0.1347, 0.2358], ["Ba", 0.8657, 0.7864, 0.8201], ["B", 0.998, 0.061, 0.8685], ["O", 0.2937, 0.7517, 0.7176], ["Ba", 0.2359, 0.4078, 0.0672], ["Ba", 0.1425, 0.8884, 0.7823], ["B", 0.3306, 0.6721, 0.7815], ["O", 0.7854, 0.0072, 0.1759], ["Ba", 0.2947, 0.648, 0.2619], ["O", 0.8988, 0.631, 0.6972], ["B", 0.6629, 0.033, 0.7657], ["B", 0.3583, 0.9203, 0.5789], ["O", 0.628, 0.0519, 0.4008], ["Ba", 0.9711, 0.6017, 0.0555], ["O", 0.0092, 0.6134, 0.5471], ["O", 0.6335, 0.5443, 0.6233], ["B", 0.9695, 0.6752, 0.6276], ["O", 0.6867, 0.1177, 0.6981], ["O", 0.5108, 0.275, 0.4818], ["O", 0.5549, 0.5334, 0.1446], ["O", 0.0546, 0.2925, 0.1301], ["Ba", 0.8765, 0.0569, 0.6621], ["Ba", 0.7219, 0.4104, 0.1079], ["Ba", 0.2193, 0.1958, 0.6669], ["O", 0.5111, 0.9496, 0.1321], ["O", 0.5726, 0.043, 0.8267], ["Ba", 0.0971, 0.5288, 0.7571], ["Ba", 0.0267, 0.2543, 0.4048], ["Ba", 0.5529, 0.468, 0.3525], ["O", 0.9863, 0.0984, 0.9698], ["O", 0.1918, 0.1844, 0.4675], ["Ba", 0.6184, 0.2482, 0.8703], ["B", 0.6987, 0.5505, 0.5388], ["O", 0.3534, 0.051, 0.3088], ["O", 0.4654, 0.894, 0.5896], ["O", 0.6729, 0.3064, 0.2767], ["Ba", 0.3789, 0.4365, 0.797], ["O", 0.7393, 0.7774, 0.3606], ["Ba", 0.2776, 0.0085, 0.1131], ["O", 0.3989, 0.4426, 0.2041], ["O", 0.6942, 0.196, 0.033], ["Ba", 0.8755, 0.1701, 0.1239], ["O", 0.4149, 0.2853, 0.6464], ["B", 0.1164, 0.2125, 0.1728], ["B", 0.952, 0.304, 0.6601], ["O", 0.1285, 0.7556, 0.3455], ["B", 0.4603, 0.4809, 0.1213], ["O", 0.9566, 0.4702, 0.8908], ["Ba", 0.6809, 0.9549, 0.9983], ["O", 0.741, 0.4683, 0.4847], ["O", 0.0141, 0.7738, 0.6491], ["O", 0.0403, 0.3296, 0.6225], ["Ba", 0.7226, 0.2606, 0.462], ["O", 0.4397, 0.6572, 0.7884], ["O", 0.3465, 0.579, 0.4526], ["Ba", 0.18, 0.9927, 0.3848], ["O", 0.225, 0.2138, 0.1564], ["O", 0.7234, 0.6553, 0.4989], ["O", 0.2656, 0.6095, 0.8417], ["O", 0.0474, 0.7593, 0.9338], ["Ba", 0.8066, 0.9702, 0.3643], ["O", 0.428, 0.4715, 0.0173], ["O", 0.399, 0.8008, 0.1621], ["B", 0.4387, 0.3202, 0.548], ["O", 0.6604, 0.441, 0.9036], ["O", 0.7914, 0.7794, 0.0083], ["Ba", 0.5625, 0.61, 0.9413], ["O", 0.1693, 0.5797, 0.1289], ["O", 0.5175, 0.8051, 0.0106], ["O", 0.8637, 0.28, 0.7003], ["Ba", 0.9054, 0.6299, 0.3665], ["O", 0.3825, 0.4028, 0.4953], ["Ba", 0.1882, 0.7053, 0.5362], ["Ba", 0.2318, 0.7329, 0.0072], ["O", 0.1418, 0.8637, 0.1901]]}, "structure_after_r2scan": {"lattice_angstrom": [[12.889, -0.049, -0.209], [-0.049, 12.508, -0.145], [-0.209, -0.145, 12.146]], "sites_fractional": [["B", 0.4596, 0.8767, 0.0793], ["Ba", 0.0628, 0.266, 0.9381], ["Ba", 0.9744, 0.8958, 0.0875], ["O", 0.887, 0.139, 0.4717], ["Ba", 0.7136, 0.7378, 0.159], ["O", 0.2897, 0.9796, 0.6028], ["O", 0.2478, 0.9419, 0.9231], ["Ba", 0.4969, 0.0973, 0.5468], ["O", 0.5669, 0.7075, 0.3505], ["Ba", 0.4878, 0.9191, 0.3266], ["O", 0.9157, 0.9505, 0.8582], ["B", 0.0824, 0.8029, 0.2891], ["Ba", 0.3045, 0.2547, 0.3341], ["O", 0.9881, 0.851, 0.3079], ["O", 0.0197, 0.0954, 0.7992], ["Ba", 0.8348, 0.4882, 0.7749], ["O", 0.3092, 0.8403, 0.4621], ["Ba", 0.4002, 0.9128, 0.8052], ["B", 0.3444, 0.5072, 0.532], ["B", 0.662, 0.7057, 0.4024], ["Ba", 0.5002, 0.6956, 0.5704], ["Ba", 0.5695, 0.1788, 0.2097], ["O", 0.6935, 0.9609, 0.7493], ["O", 0.2684, 0.4936, 0.603], ["O", 0.8482, 0.6029, 0.1959], ["O", 0.2297, 0.3309, 0.8325], ["O", 0.0915, 0.1277, 0.2454], ["Ba", 0.799, 0.7855, 0.781], ["B", 0.9676, 0.0457, 0.883], ["O", 0.2632, 0.7292, 0.7503], ["Ba", 0.2826, 0.4095, 0.0406], ["Ba", 0.0943, 0.8561, 0.8019], ["B", 0.3305, 0.6511, 0.787], ["O", 0.7885, 0.9513, 0.1591], ["Ba", 0.2987, 0.6878, 0.2742], ["O", 0.9593, 0.6631, 0.7531], ["B", 0.6347, 0.0518, 0.7396], ["B", 0.3481, 0.9035, 0.5489], ["O", 0.6272, 0.0704, 0.3839], ["Ba", 0.0208, 0.5847, 0.0738], ["O", 0.0079, 0.5909, 0.5791], ["O", 0.689, 0.6276, 0.6631], ["B", 0.9807, 0.6785, 0.6445], ["O", 0.6672, 0.1337, 0.672], ["O", 0.4975, 0.2942, 0.446], ["O", 0.5804, 0.5091, 0.1228], ["O", 0.0171, 0.2862, 0.1699], ["Ba", 0.8587, 0.0526, 0.6627], ["Ba", 0.7729, 0.4282, 0.112], ["Ba", 0.2126, 0.1815, 0.6762], ["O", 0.5002, 0.977, 0.1102], ["O", 0.5458, 0.0657, 0.798], ["Ba", 0.1171, 0.5054, 0.7618], ["Ba", 0.0156, 0.268, 0.4096], ["Ba", 0.5709, 0.4676, 0.3374], ["O", 0.9672, 0.0872, 0.9892], ["O", 0.1798, 0.1977, 0.4748], ["Ba", 0.6258, 0.2682, 0.8752], ["B", 0.7054, 0.5646, 0.5721], ["O", 0.3528, 0.0704, 0.3211], ["O", 0.4532, 0.8945, 0.578], ["O", 0.7078, 0.3189, 0.2813], ["Ba", 0.3935, 0.418, 0.772], ["O", 0.7378, 0.7793, 0.3919], ["Ba", 0.2598, 0.0195, 0.1163], ["O", 0.4585, 0.3716, 0.1713], ["O", 0.6913, 0.1826, 0.0383], ["Ba", 0.8504, 0.1522, 0.1497], ["O", 0.4044, 0.2731, 0.612], ["B", 0.099, 0.2159, 0.1796], ["B", 0.9489, 0.2878, 0.6808], ["O", 0.1064, 0.7072, 0.3395], ["B", 0.5092, 0.4289, 0.0911], ["O", 0.9952, 0.4482, 0.912], ["Ba", 0.6637, 0.9633, 0.9792], ["O", 0.7339, 0.4616, 0.5672], ["O", 0.9856, 0.7806, 0.6029], ["O", 0.0365, 0.3128, 0.6463], ["Ba", 0.7221, 0.2572, 0.482], ["O", 0.4325, 0.6474, 0.7564], ["O", 0.3471, 0.582, 0.4528], ["Ba", 0.1731, 0.0013, 0.4034], ["O", 0.1925, 0.2351, 0.1277], ["O", 0.6828, 0.6129, 0.4658], ["O", 0.2958, 0.5769, 0.8609], ["O", 0.063, 0.7555, 0.9781], ["Ba", 0.8074, 0.9684, 0.3651], ["O", 0.4821, 0.4093, 0.9807], ["O", 0.3899, 0.8315, 0.1504], ["B", 0.4479, 0.3343, 0.5351], ["O", 0.7073, 0.4495, 0.9087], ["O", 0.7207, 0.7501, 0.9558], ["Ba", 0.5788, 0.6099, 0.92], ["O", 0.2194, 0.5757, 0.1222], ["O", 0.4871, 0.8242, 0.9843], ["O", 0.8598, 0.2703, 0.7161], ["Ba", 0.9126, 0.6636, 0.3953], ["O", 0.441, 0.4484, 0.5439], ["Ba", 0.185, 0.6909, 0.5417], ["Ba", 0.2572, 0.7391, 0.9995], ["O", 0.154, 0.8522, 0.2231]]}, "run_times": ["r²SCAN and HSE06 on the channel's crystal in our DFT code (8 atoms): 8 s on 16 vCPUs (Intel Xeon).", "melt, quench and vibrations of the glass with PET-MAD, 6 runs (101 atoms): 914 to 1,956 s each on 4 vCPUs (AMD EPYC, Intel Xeon).", "r²SCAN relaxation of the glass in our DFT code, 6 runs (101 atoms): 551 to 1,514 s each on 16 vCPUs (Intel Xeon).", "levels of the glass in our DFT code, once with HSE06 and twice with dielectric-dependent PBE0, 6 runs (101 atoms): 337 to 526 s each on 16 vCPUs (Intel Xeon).", "melt and quench of the insulator on the channel with PET-MAD, 10 runs (266 atoms): 547 to 7,737 s each on 16 vCPUs (AMD EPYC, Intel Xeon).", "r²SCAN relaxation of the stack in our DFT code, 10 runs (362 atoms): 236 to 728 s each on 16 vCPUs (Intel Xeon)."]}